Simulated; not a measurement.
{"material": "In₀.₈₁₂₅Al₀.₁₈₇₅As/MgS₀.₇₅Te₀.₂₅ on InP(110)", "family": "junctions between semiconductors of different families", "design": {"substrate": "InP", "face": "110", "first": "In0.8125Al0.1875As", "second": "MgS0.75Te0.25"}, "junction": "In₀.₈₁₂₅Al₀.₁₈₇₅As/MgS₀.₇₅Te₀.₂₅ on InP(110)", "substrate": "InP", "face": "110", "method": "VASP. Each layer is strained to the substrate's lattice and relaxed in r²SCAN+rVV10. Its band edges are HSE06's, plus the shift that spin–orbit coupling gives the valence edge in r²SCAN. A superlattice of the two, relaxed in r²SCAN, lines them up. An alloy's conduction edge is the centre of its lowest unfolded valley. Its valence edge comes from the centre of its cell's three top levels, split again by the standard three-band formula, with its parents' calculated splitting under this strain and the cell's own strength of spin–orbit coupling.", "check_against_measurements": {"summary": "Against 14 measured junctions between families, the barrier for holes missed by 0.38 eV on average and by up to 0.75. Ten have germanium or its tin alloy as one side, six of them from one laboratory, and all ten steps came out too large in size. Only two join a III–V to a II–VI, and both came out about 0.2 eV too small. The other two, with silicon and copper chloride, came out 0.6 eV too small, and silicon-rich layers were left out of these rules after that was seen. Ten were measured on (001), where the offset depends on the interface's make-up, and all were calculated on (110). Barriers for electrons missed by 0.34 on average, their changes were no better than predicting none, and the gaps weren't scored.", "properties": {"barrier for holes": {"bar": "missed, with values 0.38 eV off on average against a bar of 0.34, though its error in a change is 0.17 where predicting no change has 0.49", "least_change_taken_as_resolved": "0.65 eV"}}, "failed": {"barrier for electrons": "an error in a change of 0.34 eV, against a bar of 0.17 and 0.33 for predicting no change"}}, "limits": "The atoms are at rest and the interfaces abrupt. Each layer is taken as coherent and uniform, whether or not it could be grown so. This method's gaps are mostly too small, by up to about 0.3 eV in cubic III–V compounds, 0.5 in cubic II–VI ones and 0.9 in ZnO, so it can close a narrow gap that is really open. Real interfaces between families mix and dope each other, which is left out. Against the centre of the top levels in cells of 256 atoms, in r²SCAN without spin–orbit coupling, an alloy's valence edge was mostly within 0.04 eV, but up to 0.12 too low in alloys of very unlike anions, whose highest, partly localised level lay up to 0.18 above it. The small cell also mixes the valleys, so the conduction edge can lie 0.3 eV above the cell's lowest level, and is then uncertain by about 0.1.", "definition": "A barrier is the step in energy that a carrier meets in passing from the first layer into the second, as the mean of the superlattice's two interfaces. For electrons it is the second layer's conduction edge less the first's, and for holes the first layer's valence edge less the second's.", "barriers_eV": {"HSE06": {"electrons": 0.879, "holes": 1.427}, "HSE06 with spin–orbit coupling": {"electrons": 0.879, "holes": 1.374}}, "alignment_as_calculated": "of type I, with both carriers in the first layer", "first_layer": {"material": "In0.8125Al0.1875As", "cell": "one special quasirandom structure of 32 atoms", "unstrained_a_by_Vegards_law_A": 6.007, "mean_strain_in_plane_percent": -2.03, "strain_along_growth_axis_percent": 1.42, "mean_tensile_stress_in_plane_GPa": -2.5, "mean_bond_lengths_A": {"Al–As": 2.456, "In–As": 2.609}, "band_gap_eV": {"HSE06": 0.855, "HSE06 with spin–orbit coupling": 0.773}, "HSE06_valleys_above_conduction_edge_eV": {"Γ": [0.0], "L": [1.05, 1.05, 0.72, 0.72], "X": [1.2, 1.17, 0.91], "Δ": [1.26, 1.25, 1.02]}, "splitting_of_top_two_valence_bands_from_its_parents_under_this_strain_eV": 0.125, "small_cells_own_highest_level_above_the_valence_edge_eV": -0.003, "structure_before_relaxing": {"cell_A": [[8.323, 0.0, 0.0], [0.0, 11.77, 0.0], [0.0, 0.0, 8.6]], "symbols": ["In", "As", "In", "As", "In", "As", "In", "As", "In", "As", "In", "As", "In", "As", "In", "As", "In", "As", "In", "As", "Al", "As", "Al", "As", "In", "As", "In", "As", "Al", "As", "In", "As"], "positions_A": [[0.0, 0.0, 1.075], [0.0, 1.471, 3.225], [2.081, 2.942, 3.225], [2.081, 4.414, 1.075], [0.0, 0.0, 5.375], [0.0, 1.471, 7.525], [2.081, 2.942, 7.525], [2.081, 4.414, 5.375], [0.0, 5.885, 1.075], [0.0, 7.356, 3.225], [2.081, 8.828, 3.225], [2.081, 10.299, 1.075], [0.0, 5.885, 5.375], [0.0, 7.356, 7.525], [2.081, 8.828, 7.525], [2.081, 10.299, 5.375], [4.161, 0.0, 1.075], [4.161, 1.471, 3.225], [6.242, 2.942, 3.225], [6.242, 4.414, 1.075], [4.161, 0.0, 5.375], [4.161, 1.471, 7.525], [6.242, 2.942, 7.525], [6.242, 4.414, 5.375], [4.161, 5.885, 1.075], [4.161, 7.356, 3.225], [6.242, 8.828, 3.225], [6.242, 10.299, 1.075], [4.161, 5.885, 5.375], [4.161, 7.356, 7.525], [6.242, 8.828, 7.525], [6.242, 10.299, 5.375]]}, "structure_after_relaxing": {"cell_A": [[8.323, 0.0, 0.0], [0.0, 11.77, 0.0], [0.0, 0.0, 8.616]], "symbols": ["In", "As", "In", "As", "In", "As", "In", "As", "In", "As", "In", "As", "In", "As", "In", "As", "In", "As", "In", "As", "Al", "As", "Al", "As", "In", "As", "In", "As", "Al", "As", "In", "As"], "positions_A": [[-0.016, 0.046, 1.052], [-0.0, 1.483, 3.235], [2.122, 2.962, 3.271], [2.09, 4.368, 1.079], [-0.014, 0.05, 5.403], [-0.097, 1.572, 7.527], [2.118, 2.958, 7.502], [2.176, 4.487, 5.387], [-0.028, 5.871, 1.06], [-0.008, 7.336, 3.238], [2.123, 8.842, 3.272], [2.092, 10.281, 1.072], [-0.025, 5.878, 5.401], [0.001, 7.367, 7.532], [2.121, 8.854, 7.503], [2.18, 10.4, 5.396], [4.176, 0.053, 1.056], [4.165, 1.363, 3.334], [6.203, 2.97, 3.267], [6.225, 4.276, 0.973], [4.178, 0.039, 5.401], [4.261, 1.452, 7.432], [6.204, 2.95, 7.505], [6.142, 4.393, 5.491], [4.183, 5.882, 1.062], [4.175, 7.217, 3.338], [6.204, 8.842, 3.27], [6.23, 10.254, 1.077], [4.182, 5.865, 5.403], [4.16, 7.246, 7.433], [6.202, 8.847, 7.501], [6.144, 10.374, 5.385]]}}, "second_layer": {"material": "MgS0.75Te0.25", "cell": "one special quasirandom structure of 32 atoms", "unstrained_a_by_Vegards_law_A": 5.848, "mean_strain_in_plane_percent": 0.63, "strain_along_growth_axis_percent": -0.55, "mean_tensile_stress_in_plane_GPa": 0.8, "mean_bond_lengths_A": {"Mg–S": 2.48, "Mg–Te": 2.738}, "band_gap_eV": {"HSE06": 3.16, "HSE06 with spin–orbit coupling": 3.026}, "HSE06_valleys_above_conduction_edge_eV": {"Γ": [0.0], "X": [0.45, 0.45, 0.42], "Δ": [0.63, 0.64, 0.61], "L": [1.52, 1.51, 1.55, 1.55]}, "splitting_of_top_two_valence_bands_from_its_parents_under_this_strain_eV": 0.041, "small_cells_own_highest_level_above_the_valence_edge_eV": 0.31, "structure_before_relaxing": {"cell_A": [[8.323, 0.0, 0.0], [0.0, 11.77, 0.0], [0.0, 0.0, 8.239]], "symbols": ["Mg", "S", "Mg", "S", "Mg", "S", "Mg", "S", "Mg", "S", "Mg", "S", "Mg", "Te", "Mg", "S", "Mg", "S", "Mg", "S", "Mg", "Te", "Mg", "Te", "Mg", "S", "Mg", "S", "Mg", "Te", "Mg", "S"], "positions_A": [[0.0, 0.0, 1.03], [0.0, 1.471, 3.09], [2.081, 2.942, 3.09], [2.081, 4.414, 1.03], [0.0, 0.0, 5.149], [0.0, 1.471, 7.209], [2.081, 2.942, 7.209], [2.081, 4.414, 5.149], [0.0, 5.885, 1.03], [0.0, 7.356, 3.09], [2.081, 8.828, 3.09], [2.081, 10.299, 1.03], [0.0, 5.885, 5.149], [0.0, 7.356, 7.209], [2.081, 8.828, 7.209], [2.081, 10.299, 5.149], [4.161, 0.0, 1.03], [4.161, 1.471, 3.09], [6.242, 2.942, 3.09], [6.242, 4.414, 1.03], [4.161, 0.0, 5.149], [4.161, 1.471, 7.209], [6.242, 2.942, 7.209], [6.242, 4.414, 5.149], [4.161, 5.885, 1.03], [4.161, 7.356, 3.09], [6.242, 8.828, 3.09], [6.242, 10.299, 1.03], [4.161, 5.885, 5.149], [4.161, 7.356, 7.209], [6.242, 8.828, 7.209], [6.242, 10.299, 5.149]]}, "structure_after_relaxing": {"cell_A": [[8.323, 0.0, 0.0], [0.0, 11.77, 0.0], [0.0, 0.0, 8.225]], "symbols": ["Mg", "S", "Mg", "S", "Mg", "S", "Mg", "S", "Mg", "S", "Mg", "S", "Mg", "Te", "Mg", "S", "Mg", "S", "Mg", "S", "Mg", "Te", "Mg", "Te", "Mg", "S", "Mg", "S", "Mg", "Te", "Mg", "S"], "positions_A": [[0.016, -0.007, 1.067], [0.029, 1.435, 3.054], [2.081, 2.832, 3.083], [2.059, 4.361, 1.123], [0.0, 0.033, 5.088], [0.05, 1.404, 7.219], [1.908, 3.09, 7.2], [2.06, 4.358, 5.055], [0.001, 5.749, 1.253], [0.023, 7.415, 3.06], [2.06, 8.82, 3.038], [2.05, 10.37, 1.127], [0.174, 5.924, 4.977], [0.024, 7.411, 7.265], [2.079, 9.209, 7.197], [2.042, 10.359, 5.016], [4.156, -0.143, 1.202], [4.135, 1.426, 3.059], [6.242, 2.708, 2.919], [6.265, 4.359, 1.105], [4.162, -0.133, 4.942], [4.113, 1.421, 7.2], [6.417, 2.886, 7.367], [6.259, 4.372, 5.076], [4.16, 5.739, 1.198], [4.129, 7.41, 3.042], [6.249, 8.775, 3.085], [6.277, 10.356, 1.138], [3.985, 5.902, 4.972], [4.14, 7.424, 7.238], [6.244, 9.161, 7.196], [6.28, 10.355, 5.032]]}}, "superlattice_before_relaxing": {"cell_A": [[8.323, 0.0, 0.0], [0.0, 11.77, 0.0], [0.0, 0.0, 33.682]], "symbols": ["In", "As", "In", "As", "In", "As", "In", "As", "In", "As", "In", "As", "In", "As", "In", "As", "In", "As", "In", "As", "Al", "As", "Al", "As", "In", "As", "In", "As", "Al", "As", "In", "As", "In", "As", "In", "As", "In", "As", "In", "As", "In", "As", "In", "As", "In", "As", "In", "As", "In", "As", "In", "As", "Al", "As", "Al", "As", "In", "As", "In", "As", "Al", "As", "In", "As", "Mg", "S", "Mg", "S", "Mg", "S", "Mg", "S", "Mg", "S", "Mg", "S", "Mg", "Te", "Mg", "S", "Mg", "S", "Mg", "S", "Mg", "Te", "Mg", "Te", "Mg", "S", "Mg", "S", "Mg", "Te", "Mg", "S", "Mg", "S", "Mg", "S", "Mg", "S", "Mg", "S", "Mg", "S", "Mg", "S", "Mg", "Te", "Mg", "S", "Mg", "S", "Mg", "S", "Mg", "Te", "Mg", "Te", "Mg", "S", "Mg", "S", "Mg", "Te", "Mg", "S"], "positions_A": [[8.307, 0.046, 1.052], [8.323, 1.483, 3.235], [2.122, 2.962, 3.271], [2.09, 4.368, 1.079], [8.309, 0.05, 5.403], [8.226, 1.572, 7.527], [2.118, 2.958, 7.502], [2.176, 4.487, 5.387], [8.295, 5.871, 1.06], [8.315, 7.336, 3.238], [2.123, 8.842, 3.272], [2.092, 10.281, 1.072], [8.298, 5.878, 5.401], [0.001, 7.367, 7.532], [2.121, 8.854, 7.503], [2.18, 10.4, 5.396], [4.176, 0.053, 1.056], [4.165, 1.363, 3.334], [6.203, 2.97, 3.267], [6.225, 4.276, 0.973], [4.178, 0.039, 5.401], [4.261, 1.452, 7.432], [6.204, 2.95, 7.505], [6.142, 4.393, 5.491], [4.183, 5.882, 1.062], [4.175, 7.217, 3.338], [6.204, 8.842, 3.27], [6.23, 10.254, 1.077], [4.182, 5.865, 5.403], [4.16, 7.246, 7.433], [6.202, 8.847, 7.501], [6.144, 10.374, 5.385], [8.307, 0.046, 9.668], [8.323, 1.483, 11.851], [2.122, 2.962, 11.887], [2.09, 4.368, 9.695], [8.309, 0.05, 14.02], [8.226, 1.572, 16.143], [2.118, 2.958, 16.119], [2.176, 4.487, 14.003], [8.295, 5.871, 9.676], [8.315, 7.336, 11.854], [2.123, 8.842, 11.888], [2.092, 10.281, 9.688], [8.298, 5.878, 14.018], [0.001, 7.367, 16.148], [2.121, 8.854, 16.12], [2.18, 10.4, 14.012], [4.176, 0.053, 9.672], [4.165, 1.363, 11.95], [6.203, 2.97, 11.883], [6.225, 4.276, 9.59], [4.178, 0.039, 14.018], [4.261, 1.452, 16.049], [6.204, 2.95, 16.121], [6.142, 4.393, 14.108], [4.183, 5.882, 9.678], [4.175, 7.217, 11.954], [6.204, 8.842, 11.886], [6.23, 10.254, 9.693], [4.182, 5.865, 14.02], [4.16, 7.246, 16.049], [6.202, 8.847, 16.117], [6.144, 10.374, 14.001], [0.016, 11.763, 18.3], [0.029, 1.435, 20.287], [2.081, 2.832, 20.315], [2.059, 4.361, 18.356], [0.0, 0.033, 22.32], [0.05, 1.404, 24.452], [1.908, 3.09, 24.433], [2.06, 4.358, 22.288], [0.001, 5.749, 18.485], [0.023, 7.415, 20.293], [2.06, 8.82, 20.27], [2.05, 10.37, 18.359], [0.174, 5.924, 22.209], [0.024, 7.411, 24.497], [2.079, 9.209, 24.429], [2.042, 10.359, 22.248], [4.156, 11.627, 18.434], [4.135, 1.426, 20.292], [6.242, 2.708, 20.152], [6.265, 4.359, 18.338], [4.162, 11.637, 22.174], [4.113, 1.421, 24.432], [6.417, 2.886, 24.6], [6.259, 4.372, 22.309], [4.16, 5.739, 18.431], [4.129, 7.41, 20.274], [6.249, 8.775, 20.317], [6.277, 10.356, 18.371], [3.985, 5.902, 22.204], [4.14, 7.424, 24.47], [6.244, 9.161, 24.428], [6.28, 10.355, 22.264], [0.016, 11.763, 26.524], [0.029, 1.435, 28.511], [2.081, 2.832, 28.54], [2.059, 4.361, 26.58], [0.0, 0.033, 30.545], [0.05, 1.404, 32.676], [1.908, 3.09, 32.657], [2.06, 4.358, 30.512], [0.001, 5.749, 26.71], [0.023, 7.415, 28.517], [2.06, 8.82, 28.495], [2.05, 10.37, 26.584], [0.174, 5.924, 30.434], [0.024, 7.411, 32.722], [2.079, 9.209, 32.654], [2.042, 10.359, 30.473], [4.156, 11.627, 26.659], [4.135, 1.426, 28.516], [6.242, 2.708, 28.376], [6.265, 4.359, 26.562], [4.162, 11.637, 30.399], [4.113, 1.421, 32.657], [6.417, 2.886, 32.824], [6.259, 4.372, 30.533], [4.16, 5.739, 26.655], [4.129, 7.41, 28.499], [6.249, 8.775, 28.542], [6.277, 10.356, 26.595], [3.985, 5.902, 30.429], [4.14, 7.424, 32.695], [6.244, 9.161, 32.653], [6.28, 10.355, 30.489]]}, "superlattice_after_relaxing": {"cell_A": [[8.323, 0.0, 0.0], [0.0, 11.77, 0.0], [0.0, 0.0, 33.682]], "symbols": ["In", "As", "In", "As", "In", "As", "In", "As", "In", "As", "In", "As", "In", "As", "In", "As", "In", "As", "In", "As", "Al", "As", "Al", "As", "In", "As", "In", "As", "Al", "As", "In", "As", "In", "As", "In", "As", "In", "As", "In", "As", "In", "As", "In", "As", "In", "As", "In", "As", "In", "As", "In", "As", "Al", "As", "Al", "As", "In", "As", "In", "As", "Al", "As", "In", "As", "Mg", "S", "Mg", "S", "Mg", "S", "Mg", "S", "Mg", "S", "Mg", "S", "Mg", "Te", "Mg", "S", "Mg", "S", "Mg", "S", "Mg", "Te", "Mg", "Te", "Mg", "S", "Mg", "S", "Mg", "Te", "Mg", "S", "Mg", "S", "Mg", "S", "Mg", "S", "Mg", "S", "Mg", "S", "Mg", "S", "Mg", "Te", "Mg", "S", "Mg", "S", "Mg", "S", "Mg", "Te", "Mg", "Te", "Mg", "S", "Mg", "S", "Mg", "Te", "Mg", "S"], "positions_A": [[8.344, 0.076, 1.202], [8.318, 1.603, 3.315], [2.117, 3.086, 3.301], [2.056, 4.335, 1.007], [8.305, 0.136, 5.473], [8.224, 1.658, 7.609], [2.115, 3.053, 7.588], [2.179, 4.58, 5.458], [8.332, 5.885, 1.324], [8.315, 7.453, 3.393], [2.118, 8.945, 3.362], [2.075, 10.286, 1.116], [8.298, 5.971, 5.536], [0.002, 7.466, 7.657], [2.117, 8.957, 7.611], [2.183, 10.495, 5.497], [4.155, 0.0, 1.371], [4.164, 1.493, 3.498], [6.206, 3.101, 3.422], [6.255, 4.351, 1.14], [4.178, 0.138, 5.532], [4.263, 1.55, 7.556], [6.208, 3.044, 7.633], [6.135, 4.503, 5.644], [4.143, 5.839, 1.269], [4.175, 7.322, 3.44], [6.209, 8.962, 3.275], [6.257, 10.319, 1.039], [4.176, 5.977, 5.514], [4.156, 7.351, 7.544], [6.203, 8.948, 7.587], [6.137, 10.455, 5.445], [8.304, 0.142, 9.765], [8.324, 1.566, 11.961], [2.118, 3.059, 12.01], [2.09, 4.452, 9.799], [8.304, 0.176, 14.162], [8.202, 1.597, 16.352], [2.111, 2.946, 16.18], [2.172, 4.585, 14.139], [8.298, 5.96, 9.793], [8.318, 7.433, 11.964], [2.12, 8.946, 12.0], [2.089, 10.38, 9.798], [8.295, 6.003, 14.142], [-0.0, 7.371, 16.347], [2.115, 8.835, 16.134], [2.178, 10.506, 14.132], [4.174, 0.147, 9.784], [4.163, 1.455, 12.054], [6.207, 3.058, 11.995], [6.225, 4.37, 9.711], [4.182, 0.159, 14.133], [4.288, 1.488, 16.188], [6.214, 3.012, 16.162], [6.145, 4.498, 14.197], [4.179, 5.975, 9.781], [4.172, 7.316, 12.052], [6.207, 8.942, 12.001], [6.228, 10.347, 9.795], [4.182, 5.978, 14.124], [4.162, 7.247, 16.207], [6.208, 8.841, 16.174], [6.145, 10.469, 14.134], [-0.002, 11.625, 18.298], [0.04, 1.339, 20.257], [2.081, 2.753, 20.265], [2.089, 4.355, 18.382], [0.002, -0.039, 22.282], [0.039, 1.344, 24.378], [1.917, 2.982, 24.346], [2.053, 4.274, 22.224], [-0.007, 5.708, 18.311], [0.027, 7.335, 20.181], [2.068, 8.744, 20.218], [2.092, 10.28, 18.282], [0.175, 5.839, 22.087], [0.014, 7.33, 24.368], [2.089, 9.099, 24.324], [2.046, 10.291, 22.172], [4.167, 11.633, 18.206], [4.128, 1.343, 20.149], [6.25, 2.587, 19.971], [6.219, 4.276, 18.127], [4.165, 11.574, 22.048], [4.128, 1.34, 24.324], [6.414, 2.841, 24.458], [6.26, 4.278, 22.118], [4.155, 5.739, 18.298], [4.134, 7.34, 20.195], [6.255, 8.686, 20.291], [6.231, 10.246, 18.356], [3.979, 5.8, 22.098], [4.152, 7.324, 24.361], [6.24, 9.081, 24.331], [6.281, 10.293, 22.194], [0.023, 11.684, 26.421], [0.029, 1.354, 28.404], [2.074, 2.754, 28.391], [2.054, 4.29, 26.456], [-0.0, -0.058, 30.43], [0.05, 1.323, 32.542], [1.891, 2.985, 32.47], [2.056, 4.27, 30.35], [-0.003, 5.678, 26.575], [0.023, 7.324, 28.405], [2.062, 8.722, 28.382], [2.05, 10.275, 26.469], [0.17, 5.819, 30.31], [0.022, 7.37, 32.568], [2.085, 9.148, 32.499], [2.045, 10.287, 30.328], [4.15, 11.541, 26.558], [4.128, 1.348, 28.415], [6.241, 2.62, 28.272], [6.266, 4.276, 26.449], [4.158, 11.565, 30.305], [4.12, 1.373, 32.573], [6.44, 2.807, 32.757], [6.263, 4.27, 30.442], [4.16, 5.646, 26.547], [4.136, 7.312, 28.406], [6.259, 8.689, 28.403], [6.278, 10.28, 26.479], [3.987, 5.78, 30.327], [4.145, 7.373, 32.557], [6.243, 9.103, 32.453], [6.274, 10.291, 30.313]]}, "run_times": ["r²SCAN+rVV10 relaxation of a strained layer in VASP, 2 runs (32 atoms): 1,580 to 4,134 s each on 16 vCPUs (AMD EPYC, Intel Xeon).", "r²SCAN and HSE06 levels of a strained layer in VASP, 2 runs (32 atoms): 1,177 to 1,394 s each on 16 vCPUs (AMD EPYC, Intel Xeon).", "r²SCAN levels of a strained layer, without and with spin–orbit coupling, in VASP, 2 runs (32 atoms): 424 to 645 s each on 16 vCPUs (AMD EPYC).", "r²SCAN relaxation of the superlattice in VASP (128 atoms): 3,746 s on 60 vCPUs (AMD EPYC)."]}